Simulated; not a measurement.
{"formula": "Sc2Fe5AlB2", "space_group": "P4/mbm", "property": "relaxed structure and formation energy", "method": {"name": "r²SCAN", "program": "dft", "known_error": "On magnetic metals in our tests, it missed measured formation enthalpies by 0.08 eV per atom and volumes by 2% on average. Its competing phases and elements may have used any of our builds. Put on one zero, their energies agreed within 0.13 meV per atom in nine of ten, but about one magnetic run in fifty ended in another state."}, "notes": ["A learned potential took the relaxation's first steps, and DFT finished it. No distortion of lower symmetry was looked for, except any that an order of spins or orbitals brings, so the crystal may be unstable against one.", "The hull is built from a list of measured and predicted phases of these elements, in the same method. Most of those were relaxed by a learned potential and then loosely by DFT, which in a few left the potential's cell as it was.", "In our tests the cohesive energies of 22 transition metals missed by 0.4 eV per atom on average, and a compound carries its elements' errors in proportion.", "The states at the Fermi level are averaged over about 0.1 eV.", "A label such as Fe1 counts that element's sites, in the structure's order.", "Our list of phases has no other structure of this formula, so none was compared.", "r²SCAN puts the magnetic metals Cr, Fe and Co too low in energy beside many of their compounds, so one that has been made can seem unstable, most of all where that element is among its competing phases. In our tests, the formation energies of CoSb, Co₂P, Zr₂Co, HfCo₂, FeGe, FeSi and Cr₃Si lay about 0.1 to 0.2 eV per atom above measured ones, but those of Pt's alloys with Cr or Fe (CrPt₃, FePt, FePt₃ and Fe₃Pt) lay about as far below.", "r²SCAN can give a metal moments that are too large, or that the real one lacks, and can choose the wrong order."], "structure": {"cell": {"a": 8.687, "c": 3.163}, "sites": [["Sc", "4g", 0.1787, 0.6787, 0], ["Fe", "2c", 0, 0.5, 0.5], ["Fe", "8j", 0.0663, 0.2262, 0.5], ["Al", "2a", 0, 0, 0], ["B", "4g", 0.381, 0.881, 0]], "relaxed_in": "r²SCAN", "before_relaxation": {"source": "a calculated one from the Alexandria database", "space_group": "P4/mbm", "cell": {"a": 8.785, "c": 3.034}, "sites": [["Sc", "4g", 0.176, 0.676, 0], ["Fe", "2c", 0, 0.5, 0.5], ["Fe", "8j", 0.0682, 0.2228, 0.5], ["Al", "2a", 0, 0, 0], ["B", "4g", 0.3787, 0.8787, 0]]}}, "values": {"formation_energy_eV_per_atom": -0.237, "energy_above_hull_meV_per_atom": 159, "cohesive_energy_eV_per_atom": 4.97, "band_gap_eV": 0.0, "states_at_fermi_level_per_eV_per_atom": 0.48, "unenhanced_sommerfeld_coefficient_mJ_per_K2_per_mol_of_atoms": 1.12, "density_g_per_cm3": 5.81, "volume_Å3_per_atom": 11.94, "magnetic_order": "ferromagnetic", "kind_of_order_is_decided_in_this_method": true, "net_moment_μB_per_formula_unit": 7.63, "dimensions_of_bonding": 3, "is_polar": false, "nearest_neighbours_Å": {"Fe–B": 2.13, "Sc–B": 2.49, "Fe–Al": 2.59}, "neighbours": {"Sc": "3 B (1 at 2.49 and 2 at 2.64 Å), 10 Fe (2 at 2.71, 4 at 2.75 and 4 at 2.78 Å), 2 Sc at 3.16 Å and 2 Al at 3.19 Å", "Fe1": "4 B at 2.15 Å, 4 Fe at 2.45 Å and 4 Sc at 2.71 Å", "Fe2": "2 B at 2.13 Å (96° apart), 4 Fe (1 at 2.45, 1 at 2.55 and 2 at 2.90 Å), 2 Al at 2.59 Å and 4 Sc (2 at 2.75 and 2 at 2.78 Å)", "Al": "8 Fe at 2.59 Å, 2 Al at 3.16 Å and 4 Sc at 3.19 Å", "B": "6 Fe (4 at 2.13 and 2 at 2.15 Å) and 3 Sc (1 at 2.49 and 2 at 2.64 Å)"}, "lowest_mixture_of_other_formulas": [{"formula": "Fe5Al", "space_group": "C2/m", "share_of_atoms": 0.4, "formation_energy_eV_per_atom": -0.138, "structure_is_by_analogy": true}, {"formula": "ScB2", "space_group": "P6/mmm", "share_of_atoms": 0.3, "formation_energy_eV_per_atom": -0.903, "structure_is_from": "the Materials Project"}, {"formula": "ScFe2", "space_group": "Fd-3m", "share_of_atoms": 0.214, "formation_energy_eV_per_atom": -0.164, "structure_is_from": "the Materials Project"}, {"formula": "Sc6Fe5Al7", "space_group": "P6_3/mcm", "share_of_atoms": 0.086, "formation_energy_eV_per_atom": -0.405, "structure_is_by_analogy": true}], "energy_above_that_mixture_meV_per_atom": 159}, "notes_on_the_results": {"notes": ["The formation energy is relative to hcp Sc (ferromagnetic in r²SCAN, unlike the real metal; the moments lower that metal by about 40 meV per Sc atom), ferromagnetic bcc Fe, fcc Al and α-rhombohedral B."]}, "run_times": {"relaxation_and_ground_state": ["The learned potential PET-OMat, first guess at the structure, which DFT may not use (20 atoms): 11 s on 4 vCPUs (AMD EPYC).", "r²SCAN single point (20 atoms, 40 k-points, spin-polarised): 79 s on 4 vCPUs (Intel Xeon).", "r²SCAN single point, 3 runs (20 atoms, spin-polarised, light settings): from 22 s (180 k-points) to 43 s (162 k-points) on 16 vCPUs, summing to 1.8 min.", "r²SCAN relaxation, 7 runs (spin-polarised): from 16 s (20 atoms, 162 k-points, 8 steps) to 3.6 min (80 atoms, 36 k-points, 6 steps) on 16 vCPUs, summing to 9.2 min.", "r²SCAN single point, 2 runs: 29 s (20 atoms, 224 k-points, light settings) and 73 s (40 atoms, 24 k-points, spin-polarised) on 4 vCPUs (Intel Xeon).", "r²SCAN single point, 21 runs (spin-polarised): from 8 s (20 atoms, 224 k-points, light settings) to 2.0 min (80 atoms, 100 k-points) on 16 vCPUs, summing to 13 min.", "r²SCAN single point with band energies (20 atoms, 400 k-points, bands at 118 k-points, spin-polarised): 23 s on 16 vCPUs (AMD EPYC).", "Together these used 6.7 vCPU-hours."]}}